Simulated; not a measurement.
{"formula": "V2O5", "space_group": "Pbam", "property": "effective masses", "method": {"name": "r²SCAN without spin–orbit coupling or phonons, as the bare bands' conductivity masses, averaged over each edge's carriers at 300 K", "program": "The DFT code and BoltzTraP2 26.3.1", "known_error": "In our tests against HSE06 with spin–orbit coupling, r²SCAN's mean masses were 8% off for the electrons of 12 semiconductors and 13% off for the holes of nine, which were mostly too light."}, "notes": ["A carrier's mass is the harmonic mean over directions.", "The distance to the next band is the least at one k-point, among the states within 0.1 eV of the edge.", "Coordinates of k are in the reciprocal axes of the conventional cell.", "The remaining notes are on the crystal's structure and ground state.", "The gap in r²SCAN is typically 20 to 30% too narrow, by our tests."], "caution": "The crystal's structure or ground state is in some doubt; see the notes after the results.", "structure": {"cell": {"a": 4.874, "b": 12.17, "c": 3.222}, "sites": [["V", "4g", 0.1266, 0.1363, 0], ["O", "2a", 0, 0, 0], ["O", "4g", 0.1522, 0.7922, 0], ["O", "4h", 0.2153, 0.6284, 0.5]], "relaxed_in": "r²SCAN", "starting_structure": "a calculated one from the Alexandria database"}, "values": {"electron_mass_mₑ": 1.2, "electron_masses_by_direction_mₑ": {"along c": 0.63, "along b": 1.3, "along a": 4.4}, "electron_density_of_states_mass_mₑ": 1.4, "effective_density_of_conduction_states_at_300_K_per_cm3": 4.3e+19, "conduction_bottom_at": "Γ", "distance_to_the_next_conduction_band_eV": 0.21, "hole_mass_mₑ": 2.6, "hole_masses_by_direction_mₑ": {"along b": 1.3, "along c": 4.2, "along a": 7.2}, "hole_density_of_states_mass_mₑ": 3.6, "effective_density_of_valence_states_at_300_K_per_cm3": 1.7e+20, "valence_top_at": "zone-boundary point k = (0, 0, 0.5)", "distance_to_the_next_valence_band_eV": 0.18}, "ground_state": {"method": "r²SCAN", "program": "dft", "energy_above_hull_meV_per_atom": 62, "magnetic_order": "none"}, "notes_on_the_results": {"notes": ["The remaining notes are on the crystal's structure and ground state.", "The crystal lies 62 meV per atom above another structure of this formula, one from our own calculations in space group P4/n.", "Another structure of this formula, a measured one (COD 2020756) in space group Pmmn, lies 50 meV per atom below the crystal."]}, "run_times": {"this_property": ["r²SCAN single point with band energies (14 atoms, 48 k-points, bands at 64 k-points): 15 s on 4 vCPUs (AMD EPYC).", "r²SCAN single point with band energies, 5 runs (14 atoms, 48 k-points): from 10 s (bands at 283 k-points) to 11 s (bands at 320 k-points) on 16 vCPUs (AMD EPYC), summing to 53 s.", "BoltzTraP2, band interpolation and Boltzmann transport (14 atoms, 5 bands, 702 irreducible k-points): 30 s on 4 vCPUs (AMD EPYC).", "Together these used 17 vCPU-minutes."]}}